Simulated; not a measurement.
{"formula": "Nb2VGe2", "space_group": "P4/mbm", "property": "orbital make-up of the electronic states", "method": {"name": "r²SCAN, with Löwdin's projections of the states", "program": "our DFT code", "known_error": "In our tests on 61 crystals, our DFT code and VASP agreed within 0.05 eV on a centre and 1 point on a share nine times in ten, but another choice of orbitals often changes a share by 10 to 60% of itself, and typically moves a centre by 0.1 eV, or by 0.3 for an early metal's d and 0.7 for a metal's p."}, "notes": ["Our DFT code projects the states on free atoms' orbitals, made orthogonal by Löwdin's method, and our own script averages over energy, so counts and shares are approximate.", "A shell's centre is the mean energy of the middle 80% of its filled states, over all its element's atoms, and its marks are the means around their 10% and 90% points. Its count includes its share of the bonds, so a formally empty shell has one too.", "Energies are from the Fermi level, and states are counted down to −17 eV. A shell may have gaps between its marks, so its centre is a mean and needn't be a level. Weight in a distant band can pull a mark far out, and the centre too.", "Densities of states are of both spins, and are converged to about 5%, except beside narrow peaks and in dips. Those at the Fermi level are averaged over about 0.1 eV, so beside a steep edge they take in its tail.", "The rest of the states lies in shells that aren't named, such as most elements' outer s, or in no orbital, as between the atoms. Most metals' empty p shells aren't projected on, so their neighbours' counts and shares take in part of that weight.", "The remaining notes are on the crystal's structure and ground state.", "r²SCAN can give a metal moments that are too large, or that the real one lacks, and can choose the wrong order."], "values": {"filled_shells": {"Nb 4d": {"electrons_per_atom": 4.5, "centre_eV": -2.8, "lower_mark_eV": -6.7, "upper_mark_eV": -0.8}, "V 3d": {"electrons_per_atom": 3.9, "centre_eV": -1.86, "lower_mark_eV": -4.1, "upper_mark_eV": -0.5}, "Ge 4s": {"electrons_per_atom": 1.2, "centre_eV": -10.09, "lower_mark_eV": -11.8, "upper_mark_eV": -7.0}, "Ge 4p": {"electrons_per_atom": 2.9, "centre_eV": -4.17, "lower_mark_eV": -6.9, "upper_mark_eV": -2.2}}, "states_at_the_fermi_level_per_eV_per_atom": 0.41, "mean_states_per_eV_per_atom_in_ranges_from_the_fermi_level": {"−1.5 to 0 eV": 0.53, "−0.3 to 0 eV": 0.35, "0 to 0.3 eV": 0.64, "0 to 1.5 eV": 0.88}, "shares_at_the_fermi_level_percent": {"Nb 4d": 48, "V 3d": 43, "Ge 4p": 5, "Ge 4s": 1, "the rest": 3}, "states_at_the_fermi_level_per_eV_per_atom_of_its_element": {"Nb 4d": 0.49, "V 3d": 0.88, "Ge 4s": 0.006, "Ge 4p": 0.053}}, "structure": {"cell": {"a": 6.656, "c": 3.609}, "sites": [["Nb", "4g", 0.1686, 0.6686, 0], ["V", "2b", 0, 0, 0.5], ["Ge", "4h", 0.3649, 0.8649, 0.5]], "relaxed_in": "r²SCAN", "starting_structure": "a calculated one from the Alexandria database"}, "ground_state": {"method": "r²SCAN", "program": "our DFT code", "energy_above_hull_meV_per_atom": 77, "magnetic_order": "ferromagnetic"}, "notes_on_the_results": {"notes": ["Within 1.5 eV of the Fermi level the density of states, per eV and atom and averaged over about 0.1 eV, is highest (1.24) at +0.90 eV. Within 1.5 eV of the Fermi level it is lowest (0.36) at −0.70 eV."]}, "run_times": {"this_property": ["Our DFT code, r²SCAN single point with density of states (10 atoms, 360 k-points, 1,800-point k-mesh for the density of states, spin-polarised): 46 s on 16 vCPUs (Intel Xeon)."]}}